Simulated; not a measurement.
{"series": "Defects on Mg's site in MgO, at a charge of +1, as scatterers of heat", "what_changes": "the guest", "about": "These values are gathered from the members' own records, and the series may have further members that aren't given here. A pair of members is compared in the methods that have both. The methods disagree on it if two put it in opposite orders, each by more than any stated margin, and it's otherwise too close to tell if one is within that margin. Signs are counted likewise. A percentage is null where the mean size is within the margin. Agreement between methods doesn't show that they're right.", "quantities": [{"quantity": "the thermal resistivity that 1e20 defects per cm³ add at 300 K, in m K/kW", "methods_and_checks": ["Each value is from VASP's force constants in that method, our T-matrix for one defect, and phono3py's Boltzmann equation, with our own sum over the three lowest branches. HSE06 and PBEsol take part of their force constants from r²SCAN, so the three aren't independent. Scattering by free carriers is left out, and for dopants that give them the measured added resistivity is typically four times r²SCAN's. For other impurities r²SCAN's is typically off by a factor of 1.6, either way. Both missed our pass mark of 1.5. Defects nearly always lower the conductivity, so the tally of signs says little here."], "members": [{"member": "B", "note": "In r²SCAN the guest has moved 0.9 Å off the site of the Mg that it replaces, so it isn't a plain substitution.", "r²SCAN": 7.06, "HSE06": 7.01, "PBEsol": 7.33}, {"member": "Al", "r²SCAN": 1.62, "HSE06": 1.87, "PBEsol": 1.95}, {"member": "P", "r²SCAN": 7.5, "HSE06": 7.56, "PBEsol": 6.85}, {"member": "Sc", "r²SCAN": 2.29, "HSE06": 2.27, "PBEsol": 2.51}, {"member": "Ti", "r²SCAN": 2.5, "PBEsol": 2.8}, {"member": "V", "r²SCAN": 2.47, "PBEsol": 2.94}, {"member": "Cr", "r²SCAN": 2.14, "HSE06": 2.09, "PBEsol": 2.44}, {"member": "Fe", "r²SCAN": 3.73, "HSE06": 3.55, "PBEsol": 4.14}, {"member": "Co", "r²SCAN": 2.95, "HSE06": 3.03, "PBEsol": 3.5}, {"member": "Ga", "r²SCAN": 4.48, "HSE06": 4.46, "PBEsol": 4.74}, {"member": "As", "r²SCAN": 5.16, "HSE06": 4.86, "PBEsol": 5.67}, {"member": "Y", "r²SCAN": 7.42, "HSE06": 7.46, "PBEsol": 7.76}, {"member": "Zr", "r²SCAN": 8.22, "HSE06": 7.76, "PBEsol": 8.61}, {"member": "Rh", "r²SCAN": 5.96, "HSE06": 5.58, "PBEsol": 6.18}, {"member": "In", "r²SCAN": 6.8, "HSE06": 6.86, "PBEsol": 6.95}, {"member": "Sb", "r²SCAN": 10.3, "HSE06": 10.6, "PBEsol": 10.6}, {"member": "La", "r²SCAN": 12.0, "HSE06": 11.9, "PBEsol": 12.0}, {"member": "Gd", "r²SCAN": 10.4, "HSE06": 10.5, "PBEsol": 10.7}, {"member": "Er", "r²SCAN": 9.43, "HSE06": 9.81, "PBEsol": 9.92}, {"member": "Hf", "note": "It's rough in PBEsol, for a reason that its own record gives.", "r²SCAN": 12.6, "HSE06": 11.9, "PBEsol": 14.2}, {"member": "Au", "r²SCAN": 9.03, "HSE06": 9.13, "PBEsol": 9.16}, {"member": "Bi", "r²SCAN": 13.1, "HSE06": 13.5, "PBEsol": 13.5}], "agreement": {"all methods": {"on_each_member's_sign": {"agree": 22, "disagree": 0}, "on_each_pair's_order": {"agree": 224, "disagree": 6, "too_close_to_tell": 1}}, "PBEsol against r²SCAN": {"on_each_member's_sign": {"agree": 22, "disagree": 0}, "on_each_pair's_order": {"agree": 226, "disagree": 5}, "mean_difference": 0.331, "mean_absolute_difference_as_percent_of_the_mean_size": 5.8, "mean_absolute_difference_in_changes_between_members_as_percent_of_their_mean_size": 7.8}, "HSE06 against r²SCAN": {"on_each_member's_sign": {"agree": 20, "disagree": 0}, "on_each_pair's_order": {"agree": 188, "disagree": 1, "too_close_to_tell": 1}, "mean_difference": -0.0245, "mean_absolute_difference_as_percent_of_the_mean_size": 2.8, "mean_absolute_difference_in_changes_between_members_as_percent_of_their_mean_size": 7.4}}}, {"quantity": "the fall in the conductivity, as a mean over directions, at 300 K with 1e20 defects per cm³, in per cent", "methods_and_checks": ["Each value is from VASP's force constants in that method, our T-matrix for one defect, and phono3py's Boltzmann equation, with our own sum over the three lowest branches. HSE06 and PBEsol take part of their force constants from r²SCAN, so the three aren't independent. Scattering by free carriers is left out, and for dopants that give them the measured added resistivity is typically four times r²SCAN's. For other impurities r²SCAN's is typically off by a factor of 1.6, either way. Both missed our pass mark of 1.5. Defects nearly always lower the conductivity, so the tally of signs says little here."], "members": [{"member": "B", "note": "In r²SCAN the guest has moved 0.9 Å off the site of the Mg that it replaces, so it isn't a plain substitution.", "r²SCAN": 26.2, "HSE06": 26.4, "PBEsol": 27.0}, {"member": "Al", "r²SCAN": 7.5, "HSE06": 8.8, "PBEsol": 9.0}, {"member": "P", "r²SCAN": 27.4, "HSE06": 27.9, "PBEsol": 25.7}, {"member": "Sc", "r²SCAN": 10.3, "HSE06": 10.4, "PBEsol": 11.3}, {"member": "Ti", "r²SCAN": 11.2, "PBEsol": 12.4}, {"member": "V", "r²SCAN": 11.1, "PBEsol": 12.9}, {"member": "Cr", "r²SCAN": 9.7, "HSE06": 9.7, "PBEsol": 11.0}, {"member": "Fe", "r²SCAN": 15.8, "HSE06": 15.4, "PBEsol": 17.3}, {"member": "Co", "r²SCAN": 12.9, "HSE06": 13.4, "PBEsol": 15.0}, {"member": "Ga", "r²SCAN": 18.4, "HSE06": 18.6, "PBEsol": 19.3}, {"member": "As", "r²SCAN": 20.6, "HSE06": 19.9, "PBEsol": 22.3}, {"member": "Y", "r²SCAN": 27.2, "HSE06": 27.7, "PBEsol": 28.2}, {"member": "Zr", "r²SCAN": 29.3, "HSE06": 28.4, "PBEsol": 30.3}, {"member": "Rh", "r²SCAN": 23.1, "HSE06": 22.2, "PBEsol": 23.8}, {"member": "In", "r²SCAN": 25.5, "HSE06": 26.0, "PBEsol": 26.0}, {"member": "Sb", "r²SCAN": 34.1, "HSE06": 35.2, "PBEsol": 35.0}, {"member": "La", "r²SCAN": 37.7, "HSE06": 37.8, "PBEsol": 37.8}, {"member": "Gd", "r²SCAN": 34.4, "HSE06": 34.9, "PBEsol": 35.1}, {"member": "Er", "r²SCAN": 32.2, "HSE06": 33.4, "PBEsol": 33.4}, {"member": "Hf", "note": "It's rough in PBEsol, for a reason that its own record gives.", "r²SCAN": 38.9, "HSE06": 37.9, "PBEsol": 41.8}, {"member": "Au", "r²SCAN": 31.3, "HSE06": 31.9, "PBEsol": 31.7}, {"member": "Bi", "r²SCAN": 39.8, "HSE06": 40.8, "PBEsol": 40.5}], "agreement": {"margin": 1.0, "all methods": {"on_each_member's_sign": {"agree": 22, "disagree": 0}, "on_each_pair's_order": {"agree": 215, "disagree": 2, "too_close_to_tell": 14}}, "PBEsol against r²SCAN": {"on_each_member's_sign": {"agree": 22, "disagree": 0}, "on_each_pair's_order": {"agree": 219, "disagree": 1, "too_close_to_tell": 11}, "mean_difference": 1.01, "mean_absolute_difference_as_percent_of_the_mean_size": 4.9, "mean_absolute_difference_in_changes_between_members_as_percent_of_their_mean_size": 7.3}, "HSE06 against r²SCAN": {"on_each_member's_sign": {"agree": 20, "disagree": 0}, "on_each_pair's_order": {"agree": 179, "disagree": 0, "too_close_to_tell": 11}, "mean_difference": 0.22, "mean_absolute_difference_as_percent_of_the_mean_size": 2.4, "mean_absolute_difference_in_changes_between_members_as_percent_of_their_mean_size": 6.8}}}, {"quantity": "the guest's mean stiffness against being moved alone, as a change in per cent from that of the atom that it replaces", "methods_and_checks": ["Each value is from VASP's force constants in that method, our T-matrix for one defect, and phono3py's Boltzmann equation, with our own sum over the three lowest branches. HSE06 and PBEsol take part of their force constants from r²SCAN, so the three aren't independent. Scattering by free carriers is left out, and for dopants that give them the measured added resistivity is typically four times r²SCAN's. For other impurities r²SCAN's is typically off by a factor of 1.6, either way. Both missed our pass mark of 1.5."], "members": [{"member": "B", "note": "In r²SCAN the guest has moved 0.9 Å off the site of the Mg that it replaces, so it isn't a plain substitution.", "r²SCAN": 168.0, "HSE06": 184.0, "PBEsol": 167.0}, {"member": "Al", "r²SCAN": 42.0, "HSE06": 38.0, "PBEsol": 38.0}, {"member": "P", "r²SCAN": 81.0, "HSE06": 104.0, "PBEsol": 66.0}, {"member": "Sc", "r²SCAN": 67.0, "HSE06": 70.0, "PBEsol": 65.0}, {"member": "Ti", "r²SCAN": 74.0, "PBEsol": 66.0}, {"member": "V", "r²SCAN": 76.0, "PBEsol": 72.0}, {"member": "Cr", "r²SCAN": 84.0, "HSE06": 91.0, "PBEsol": 83.0}, {"member": "Fe", "r²SCAN": 28.0, "HSE06": 33.0, "PBEsol": 14.0}, {"member": "Co", "r²SCAN": 105.0, "HSE06": 110.0, "PBEsol": 103.0}, {"member": "Ga", "r²SCAN": 36.0, "HSE06": 36.0, "PBEsol": 33.0}, {"member": "As", "r²SCAN": 21.0, "HSE06": 23.0, "PBEsol": 27.0}, {"member": "Y", "r²SCAN": 95.0, "HSE06": 95.0, "PBEsol": 92.0}, {"member": "Zr", "r²SCAN": 103.0, "HSE06": 104.0, "PBEsol": 100.0}, {"member": "Rh", "r²SCAN": 161.0, "HSE06": 173.0, "PBEsol": 168.0}, {"member": "In", "r²SCAN": 87.0, "HSE06": 86.0, "PBEsol": 82.0}, {"member": "Sb", "r²SCAN": 48.0, "HSE06": 48.0, "PBEsol": 52.0}, {"member": "La", "r²SCAN": 89.0, "HSE06": 91.0, "PBEsol": 91.0}, {"member": "Gd", "r²SCAN": 94.0, "HSE06": 93.0, "PBEsol": 95.0}, {"member": "Er", "r²SCAN": 92.0, "HSE06": 94.0, "PBEsol": 93.0}, {"member": "Hf", "note": "It's rough in PBEsol, for a reason that its own record gives.", "r²SCAN": 105.0, "HSE06": 106.0, "PBEsol": 103.0}, {"member": "Au", "r²SCAN": 81.0, "HSE06": 87.0, "PBEsol": 76.0}, {"member": "Bi", "r²SCAN": 83.0, "HSE06": 84.0, "PBEsol": 85.0}], "agreement": {"margin": 2.0, "all methods": {"on_each_member's_sign": {"agree": 22, "disagree": 0}, "on_each_pair's_order": {"agree": 196, "disagree": 13, "too_close_to_tell": 22}}, "PBEsol against r²SCAN": {"on_each_member's_sign": {"agree": 22, "disagree": 0}, "on_each_pair's_order": {"agree": 209, "disagree": 3, "too_close_to_tell": 19}, "mean_difference": -2.23, "mean_absolute_difference_as_percent_of_the_mean_size": 5.2, "mean_absolute_difference_in_changes_between_members_as_percent_of_their_mean_size": 15.0}, "HSE06 against r²SCAN": {"on_each_member's_sign": {"agree": 20, "disagree": 0}, "on_each_pair's_order": {"agree": 164, "disagree": 7, "too_close_to_tell": 19}, "mean_difference": 4.0, "mean_absolute_difference_as_percent_of_the_mean_size": 5.5, "mean_absolute_difference_in_changes_between_members_as_percent_of_their_mean_size": 15.6}}}]}